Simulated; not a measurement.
{"formula": "Cu3Ag", "space_group": "Pmmm", "property": "electric field gradients and quadrupole couplings", "method": {"name": "r²SCAN", "program": "dft", "known_error": "In our tests on 74 crystals, 83 quadrupole couplings of various elements lay typically 10% from the measured ones, and within 25% four times in five, though small ones can be far off."}, "notes": ["The gradients are for atoms at rest. Vzz is the tensor's principal value of largest size. A coupling is the size of eQVzz/h, for the isotope's tabulated quadrupole moment Q (Stone, IAEA, INDC(NDS)-0833, 2021). A site's number counts its element's sites in the structure's order."], "caution": "Some of these results are doubtful; see the notes after them.", "structure": {"cell": {"a": 2.727, "b": 3.41, "c": 11.148}, "sites": [["Cu", "1a", 0, 0, 0], ["Cu", "1c", 0, 0, 0.5], ["Cu", "2q", 0, 0, 0.225], ["Cu", "2t", 0.5, 0.5, 0.1138], ["Ag", "2t", 0.5, 0.5, 0.3637]], "relaxed_in": "r²SCAN", "starting_structure": "a calculated one from the Open Quantum Materials Database"}, "values": {"sites": {"Cu1": {"Vzz_1e21_V_per_m2": -0.56, "asymmetry": 0.17, "Vzz_axis": "along c (towards a neighbouring Cu)", "isotope": "63Cu", "quadrupole_coupling_size_MHz": 2.99, "highest_NQR_line_MHz": 1.5}, "Cu2": {"Vzz_1e21_V_per_m2": -0.39, "asymmetry": 0.47, "Vzz_axis": "along b", "isotope": "63Cu", "quadrupole_coupling_size_MHz": 2.09, "highest_NQR_line_MHz": 1.08}, "Cu3": {"Vzz_1e21_V_per_m2": 0.11, "asymmetry": 0.43, "Vzz_axis": "along a (towards a neighbouring Cu)", "isotope": "63Cu", "quadrupole_coupling_size_MHz": 0.566, "highest_NQR_line_MHz": 0.292}, "Cu4": {"Vzz_1e21_V_per_m2": 0.31, "asymmetry": 0.97, "isotope": "63Cu", "quadrupole_coupling_size_MHz": 1.66, "highest_NQR_line_MHz": 0.949}, "Ag": {"Vzz_1e21_V_per_m2": 1.57, "asymmetry": 0.52}}}, "ground_state": {"method": "r²SCAN", "program": "dft", "energy_above_hull_meV_per_atom": 86, "magnetic_order": "none"}, "notes_on_the_results": {"notes": ["At Cu1, a coarser mesh of k-points changes the gradient by 6%.", "At Cu2, a coarser mesh of k-points changes the gradient by 19%.", "At Cu3, a coarser mesh of k-points changes the gradient by 31%.", "At Cu4, a coarser mesh of k-points changes the gradient by 11%.", "By Löwdin's projections, Cu1's d orbitals hold 9.81 electrons, and dxy + dx²−y² − (dxz + dyz)/2 − dz² is 0.00, with z along the axis of Vzz; Cu2's d orbitals hold 9.84 electrons, and dxy + dx²−y² − (dxz + dyz)/2 − dz² is 0.00, with z along the axis of Vzz; Cu4's d orbitals hold 9.81 electrons, and dxy + dx²−y² − (dxz + dyz)/2 − dz² is 0.00, with z along the axis of Vzz. These counts move charge from anions to cations, so they compare only between sites with like neighbours, and to about 0.03 electron. A positive imbalance makes Vzz more positive, but uneven p orbitals, which aren't counted, often outweigh it.", "At Ag, a coarser mesh of k-points may change the gradient by up to a quarter, or by 0.04 × 10²¹ V/m² where it is small.", "Where the asymmetry is near 1, Vzz's sign and axis say little.", "The remaining notes are on the crystal's structure and ground state.", "Another structure of this formula, one from OQMD in space group P4/nmm, lies 28 meV per atom below the crystal."]}, "run_times": {"this_property": ["r²SCAN single point with electric field gradients, 2 runs (8 atoms): 17 s (1,664 k-points) and 29 s (3,740 k-points) on 16 vCPUs (AMD EPYC).", "r²SCAN single point (8 atoms, 780 k-points): 42 s on 4 vCPUs (AMD EPYC).", "Together these used 15 vCPU-minutes."]}}